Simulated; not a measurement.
{"formula": "Ca4Au5Si3", "space_group": "Cm", "property": "Mössbauer parameters", "of": {"nucleus": "197Au"}, "method": {"name": "r²SCAN", "program": "dft", "known_error": "Those of linear gold(I) were 11 to 38% too small, and those of square-planar gold(III) up to 1.9 mm/s off, most of all where the measured one is near zero."}, "notes": ["Spin–orbit coupling is left out, which can move the gradients at and beside Au. In our tests it moved some heavy elements' by next to nothing, and Bi's in Bi₂Se₃ by over half.", "Where the asymmetry is near 1, the signs and Vzz's axis say little.", "The line was fitted to shifts from −1.47 to +2.45 mm/s, so one outside that range may be further off."], "structure": {"cell": {"a": 10.54, "b": 4.446, "c": 10.587, "beta": 93.96}, "sites": [["Ca", "2a", 0, 0, 0], ["Ca", "2a", 0.1914, 0, 0.2878], ["Ca", "2a", 0.4895, 0, 0.4986], ["Ca", "2a", 0.6945, 0, 0.7936], ["Au", "2a", 0.1887, 0, 0.5834], ["Au", "2a", 0.4075, 0, 0.7981], ["Au", "2a", 0.4815, 0, 0.1914], ["Au", "2a", 0.7178, 0, 0.075], ["Au", "2a", 0.8924, 0, 0.3181], ["Si", "2a", 0.2965, 0, 0.0045], ["Si", "2a", 0.7911, 0, 0.5259], ["Si", "2a", 0.9725, 0, 0.6949]], "relaxed_in": "r²SCAN", "starting_structure": "a guess, made by putting other elements into another crystal's structure, and relaxing or resizing it with learned potentials"}, "values": {"sites": {"Au1": {"isomer_shift_mm_per_s": null, "quadrupole_splitting_mm_per_s": 4.94, "Vzz_1e21_V_per_m2": 46.2, "asymmetry": 0.24, "Vzz_axis": "at 89° to its shortest bond (to Si)"}, "Au2": {"isomer_shift_mm_per_s": null, "quadrupole_splitting_mm_per_s": 4.18, "Vzz_1e21_V_per_m2": 39.4, "asymmetry": 0.02, "Vzz_axis": "at 83° to its shortest bond (to Si)"}, "Au3": {"isomer_shift_mm_per_s": null, "quadrupole_splitting_mm_per_s": -0.74, "Vzz_1e21_V_per_m2": -6.96, "asymmetry": 0.13, "Vzz_axis": "towards a neighbouring Si"}, "Au4": {"isomer_shift_mm_per_s": null, "quadrupole_splitting_mm_per_s": 3.72, "Vzz_1e21_V_per_m2": 30.5, "asymmetry": 0.99}, "Au5": {"isomer_shift_mm_per_s": null, "quadrupole_splitting_mm_per_s": -3.67, "Vzz_1e21_V_per_m2": -31.3, "asymmetry": 0.82, "Vzz_axis": "towards a neighbouring Si"}}}, "ground_state": {"method": "r²SCAN", "program": "dft", "energy_above_hull_meV_per_atom": 0, "magnetic_order": "none"}, "notes_on_the_results": {"notes": ["The parameters are for atoms at rest. Velocities are for the γ ray of 77.3 keV. The splitting has the sign of eQVzz, for the ground level's tabulated quadrupole moment Q of +547 mb (Stone, IAEA, INDC(NDS)-0833, 2021). A site's number counts its element's sites in the structure's order.", "At Au1 the isomer shift comes out as +4.34 mm/s.", "At Au2 the isomer shift comes out as +4.38 mm/s.", "At Au3 the isomer shift comes out as +4.24 mm/s.", "At Au4 the isomer shift comes out as +4.47 mm/s.", "At Au4 the asymmetry is so near 1 that the quadrupole splitting and Vzz have no sign.", "At Au5 the isomer shift comes out as +5.00 mm/s.", "By Löwdin's projections in the DFT code, Au1's d orbitals hold 9.60 electrons, and dxy + dx²−y² − (dxz + dyz)/2 − dz² is −0.07, with z along the axis of Vzz; Au2's d orbitals hold 9.60 electrons, and dxy + dx²−y² − (dxz + dyz)/2 − dz² is −0.07, with z along the axis of Vzz; Au5's d orbitals hold 9.67 electrons, and dxy + dx²−y² − (dxz + dyz)/2 − dz² is +0.06, with z along the axis of Vzz. These counts move charge from anions to cations, so they compare only between sites with like neighbours, and to about 0.03 electron. A positive imbalance makes Vzz more positive, but uneven p orbitals, which aren't counted, often outweigh it.", "The isomer shift is against a source in Pt, from the density at the nucleus by a straight line that is fitted to the measured shifts of 12 sites. It misses those by nearly a fifth of their range, so the shift isn't given as a value."]}, "run_times": {"this_property": ["r²SCAN single point with electric field gradients (12 atoms, 784 k-points): 2.8 min on 4 vCPUs (Intel Xeon).", "r²SCAN single point with electric field gradients on a coarser k-mesh as a check (12 atoms, 384 k-points): 2.4 min on 4 vCPUs (Intel Xeon).", "r²SCAN single point (12 atoms, 384 k-points): 25 s on 16 vCPUs (AMD EPYC).", "Together these used 27 vCPU-minutes."]}}